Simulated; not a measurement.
{"formula": "LaAuGa", "space_group": "C2/m", "property": "relaxed structure and formation energy", "method": {"name": "r²SCAN", "program": "our DFT code", "known_error": "On alloys and other crystals with few anions or none in our tests, it missed measured formation enthalpies by 0.05 eV per atom and volumes by 1.5% on average. Its competing phases and elements may have used any of our builds. Put on one zero, their energies agreed within 0.13 meV per atom in nine of ten, but about one magnetic run in fifty ended in another state."}, "notes": ["A learned potential took the relaxation's first steps, and DFT finished it. No distortion of lower symmetry was looked for, except any that an order of spins or orbitals brings, so the crystal may be unstable against one.", "The values with spin–orbit coupling rest on a further run, with no atom moved. All the others leave it out. In our tests on six compounds, our DFT code and VASP differed by 0.01 eV per atom on average in the coupling's effect on the formation energy.", "The hull is built from a list of measured and predicted phases of these elements, in the same method. Most of those were relaxed by a learned potential and then loosely by DFT, which in a few left the potential's cell as it was.", "In our tests the cohesive energies of 22 transition metals missed by 0.4 eV per atom on average, and a compound carries its elements' errors in proportion.", "The states at the Fermi level are averaged over about 0.1 eV.", "The formation energy is relative to double hcp La, fcc Au and α-Ga."], "values": {"formation_energy_eV_per_atom": -0.861, "energy_above_hull_meV_per_atom": 44, "cohesive_energy_eV_per_atom": 4.26, "band_gap_eV": 0.0, "states_at_fermi_level_per_eV_per_atom": 0.54, "unenhanced_sommerfeld_coefficient_mJ_per_K2_per_mol_of_atoms": 1.28, "density_g_per_cm3": 9.54, "volume_Å3_per_atom": 23.53, "magnetic_order": "none", "formation_energy_with_spin_orbit_eV_per_atom": -0.881, "band_gap_with_spin_orbit_eV": 0.0, "states_at_fermi_level_with_spin_orbit_per_eV_per_atom": 0.55, "dimensions_of_bonding": 3, "is_polar": false, "nearest_neighbours_Å": {"Ga–Ga": 2.53, "Au–Ga": 2.65, "La–Au": 3.17}, "neighbours": {"La": "6 Au at 3.17 to 3.37 Å, 6 Ga at 3.22 to 3.45 Å and 1 La at 3.66 Å", "Au": "3 Ga (2 at 2.65 and 1 at 3.28 Å), 1 Au at 2.93 Å and 6 La at 3.17 to 3.37 Å", "Ga": "1 Ga at 2.53 Å, 3 Au (2 at 2.65 and 1 at 3.28 Å) and 6 La at 3.22 to 3.45 Å"}, "lowest_mixture_of_other_formulas": [{"formula": "La2Au3Ga", "space_group": "Pmm2", "share_of_atoms": 0.667, "formation_energy_eV_per_atom": -0.895, "structure_is_from": "Alexandria"}, {"formula": "LaGa2", "space_group": "P6/mmm", "share_of_atoms": 0.333, "formation_energy_eV_per_atom": -0.819, "structure_is_from": "the Materials Project"}], "energy_above_that_mixture_meV_per_atom": 9}, "structure": {"cell": {"a": 10.813, "b": 4.622, "c": 7.893, "beta": 134.29}, "sites": [["La", "4i", 0.2358, 0, 0.2088], ["Au", "4i", 0.4683, 0, 0.7866], ["Ga", "4i", 0.0442, 0, 0.3882]], "relaxed_in": "r²SCAN", "before_relaxation": {"source": "a guess, made by putting other elements into another crystal's structure, and relaxing or resizing it with learned potentials", "space_group": "C2/m", "cell": {"a": 11.165, "b": 4.561, "c": 7.827, "beta": 133.55}, "sites": [["La", "4i", 0.2386, 0, 0.2264], ["Au", "4i", 0.4841, 0, 0.8041], ["Ga", "4i", 0.0293, 0, 0.3707]]}}, "notes_on_the_results": {"notes": ["The crystal lies 44 meV per atom above another structure of this formula, one from Alexandria in space group Imm2. That structure has a formation energy of −0.905 eV per atom and 23.2 Å³ per atom, and is listed with 6 atoms in its primitive cell. On its own mesh of k-points, that structure's gap is zero in r²SCAN.", "No lower state came from starting with parallel or opposed spins."]}, "run_times": {"relaxation_and_ground_state": ["The learned potential PET-MAD, first guess at the structure, which DFT may not use (6 atoms): 8 s on 4 vCPUs (AMD EPYC).", "Our DFT code, r²SCAN single point, 7 runs (6 atoms): from 18 s (60 k-points, spin-polarised) to 66 s (256 k-points, spin-polarised, light settings) on 4 vCPUs (Intel Xeon), summing to 4.3 min.", "Our DFT code, r²SCAN single point, 4 runs (12 atoms, 128 k-points, spin-polarised, light settings): 20 to 23 s each on 16 vCPUs (Intel Xeon), summing to 86 s.", "Our DFT code, r²SCAN relaxation, 2 runs (6 atoms): 10 s (256 k-points, 7 steps) and 23 s (672 k-points, 4 steps) on 16 vCPUs (Intel Xeon).", "Our DFT code, r²SCAN single point with band energies (6 atoms, 320 k-points, bands at 390 k-points): 20 s on 16 vCPUs (Intel Xeon).", "Our DFT code, r²SCAN single point with density of states (6 atoms, 196 k-points, 1,568-point k-mesh for the density of states): 18 s on 16 vCPUs (Intel Xeon).", "Our DFT code, r²SCAN+SOC single point with density of states (6 atoms, 196 k-points, 1,568-point k-mesh for the density of states): 29 s on 16 vCPUs (Intel Xeon).", "Together these used 67 vCPU-minutes."]}}